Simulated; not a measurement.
{"material": "amorphous SiO₂/largely crystalline HfO₂ with an oxide layer of 50% Ga and 50% Sc, at 3.6×10¹⁴ cations/cm²", "family": "thinner and thicker dipole layers between amorphous silica and largely crystalline hafnia", "design": {"dopant": "Sc", "codopant": "Ga", "share": 50, "cations": 4}, "added_cations_1e14_per_cm2": {"Ga": 1.81, "Sc": 1.81}, "method": "Learned potentials made this structure. NEP89 quenched the two films, and PET-MAD relaxed them, and then, with every mass set to 25 u, melted the middle of the stack at 5000 K, held it at 3200 K for 4.5 ps, cooled it to 1400 K in 9 ps and then to 100 K, and relaxed it. r²SCAN at 500 eV (PAW, Γ point, dipole correction) then relaxed it for up to 12 steps, towards 0.12 eV/Å. Atoms tagged 0 stayed where the potentials put them, and those tagged 2 moved as one body. The undoped stacks' and crystalline oxides' values were calculated beforehand in the DFT code, with the same PAW files. A threshold shift is the vacuum step of a blank, which is the same stack with a layer of HfO₂, less this stack's. The blank's layer has as many cations as this one. What HSE06 adds to the blank is taken from a blank with eight. No cell was tested for whether bonds still join the silica to the hafnia.", "check_against_measurements": "At this dose the method failed its check. With La, Al and Y, mean shifts from the blank were 0.165 V off, where predicting no shift gives 0.166, though the three came out in the measured order. From the stack with no layer, which wasn't the check's zero, they were 0.05 V off. The measured values were interpolated or scaled from other doses, and the other elements and quantities are unchecked at this one. No measured shift was compared for Ga. Measured with Sc alone, in other stacks: −0.05 V for a whole film of its oxide, with fixed charge taken out (Adachi et al., ECS Transactions 11(4), 157, 2007).", "limits": "There is no silicon channel, gate metal or fixed charge, and the layer was put at the interface by hand. The potentials have no explicit long-range electrostatics. PET-MAD's energies favour large dipoles more than r²SCAN's do, so it probably exaggerates differences between layers. The slab's free faces can set its gap. The melt's height is fixed by an assumed volume for each oxide, which the added thickness mostly repeats.", "note": "This is one small glass. Its step scatters from glass to glass by 0.6 to 1.2 V, depending on the layer, so only the mean of many is a prediction. A state's shares are as the DFT code divides it among the atoms, and another division would give other shares.", "zero_of_the_shifts": "The blank only adds HfO₂ to HfO₂, which should shift nothing, yet its vacuum step lies 0.21 ± 0.05 V from that of the stack with no layer, for an unknown cause. So the zero of these shifts is unsure by about that much, and those from the blank were mostly more negative than the measured ones. This layer's mean shift is negative from the blank and positive from the stack with no layer, so the calculation doesn't show which way it moves a threshold.", "threshold_shift_of_all_cells_V": {"mean": -0.055, "standard_error": 0.077, "cells": 127, "mean_from_the_stack_with_no_layer": 0.153}, "r2SCAN": {"vacuum_step_hafnia_less_silica_eV": -1.556, "slab_gap_eV": 4.097, "highest_filled_state_shares": {"O": 0.96, "Si": 0.0, "Hf": 0.04, "Sc": 0.0, "Ga": 0.0}, "lowest_empty_state_shares": {"O": 0.36, "Si": 0.0, "Hf": 0.46, "Sc": 0.17, "Ga": 0.0}, "threshold_shift_V": -0.338, "largest_force_left_eV_per_angstrom": 0.081, "dopants": {"Ga": {"effective_coordination_number": 4.37, "oxygen_bond_angstrom": 1.869, "share_of_its_oxygens_on_Si": 0.38, "share_of_its_oxygens_on_Hf": 0.88}, "Sc": {"effective_coordination_number": 4.23, "oxygen_bond_angstrom": 2.05, "share_of_its_oxygens_on_Si": 0.67, "share_of_its_oxygens_on_Hf": 0.67}}, "Si_O_Si_bridges": 40, "oxygens_on_one_Si": 16, "O_O_bonds": 0}, "structure_from_the_learned_potentials": {"cell_angstrom": [10.5, 10.5, 27.0], "elements": "O O O Si O Si O Si O O O Si Si O Si O Si O O Si O O O Si Si O O O Si Si O Si O Si O Si O Si O Si O O Si O Si O O O O Si O O O O O O O O O O Si O Si O Si O O O O O Si O O O O O Hf O Hf Hf Hf Hf O O O O Hf O O Hf O O Hf O O Hf O O Hf O O O Hf O O O O Hf O Hf Hf O O O Hf O Hf O Hf O Hf O O Hf O O O O O O O O O O Hf Hf O Hf O Hf O O Hf O Sc Ga O O O O O O Ga Sc", "tags": "0001011001011100000101101101110001101010100110110100101011000011010100011111211122112121222222122211211121212212221112121112222121121121221221121111111111", "positions_angstrom": [[5.747, 2.725, 7.532], [1.735, 3.892, 5.563], [0.318, 4.396, 7.709], [6.083, 3.32, 9.062], [6.294, 5.914, 7.392], [7.568, 1.914, 14.497], [5.282, 3.628, 13.045], [0.259, 4.372, 6.082], [9.318, 0.576, 5.301], [10.308, 3.183, 12.665], [5.131, 6.697, 5.296], [8.4, 5.906, 13.75], [0.744, 4.961, 9.154], [0.514, 8.935, 10.202], [8.843, 1.992, 5.961], [10.344, 5.91, 5.679], [7.461, 5.685, 8.494], [9.013, 8.357, 5.941], [1.593, 8.544, 7.665], [6.634, 7.782, 10.66], [6.5, 4.325, 5.341], [5.626, 8.772, 9.793], [10.113, 10.074, 12.261], [5.953, 2.95, 5.942], [1.521, 8.084, 9.213], [1.307, 7.947, 13.399], [3.918, 0.04, 8.528], [2.172, 4.256, 9.344], [9.965, 4.568, 11.914], [4.263, 8.924, 8.912], [9.634, 3.344, 5.472], [9.035, 6.769, 6.143], [1.346, 0.962, 8.334], [3.482, 4.227, 10.252], [5.623, 8.412, 18.048], [6.416, 5.857, 5.762], [8.441, 5.093, 12.327], [2.049, 9.017, 6.183], [6.229, 2.517, 10.506], [10.226, 0.905, 8.364], [7.058, 6.488, 9.792], [4.352, 7.884, 7.634], [3.193, 3.701, 6.291], [0.952, 6.575, 9.258], [5.588, 6.942, 13.462], [0.735, 9.336, 5.325], [3.013, 8.344, 9.793], [9.099, 1.456, 14.853], [9.304, 1.963, 7.53], [5.986, 2.411, 12.149], [8.743, 6.346, 7.716], [9.842, 10.011, 7.638], [10.169, 4.509, 10.291], [4.4, 3.028, 5.378], [7.999, 8.418, 11.182], [3.531, 5.275, 6.772], [4.822, 4.312, 9.356], [3.492, 2.92, 11.23], [7.236, 1.981, 5.626], [2.794, 10.474, 6.29], [9.833, 9.723, 6.038], [7.792, 6.409, 5.188], [0.405, 10.492, 10.925], [1.845, 0.608, 11.137], [3.943, 6.858, 6.398], [9.926, 0.866, 9.946], [7.516, 4.09, 8.811], [6.823, 6.045, 14.201], [2.828, 7.73, 5.585], [3.059, 2.506, 7.413], [2.815, 0.906, 7.643], [5.762, 7.119, 11.891], [0.178, 8.189, 15.812], [0.729, 0.112, 14.718], [0.947, 5.798, 16.704], [9.972, 0.131, 17.25], [0.53, 5.719, 21.382], [0.371, 5.807, 12.453], [0.554, 2.073, 14.145], [9.394, 9.849, 15.597], [2.282, 8.383, 20.277], [7.529, 5.72, 21.382], [9.43, 2.946, 18.095], [2.021, 4.939, 14.477], [7.531, 6.972, 19.798], [2.537, 0.56, 17.726], [9.28, 8.383, 20.28], [5.798, 2.985, 18.119], [7.528, 4.248, 19.994], [5.777, 3.132, 20.284], [0.529, 9.498, 19.994], [9.278, 4.572, 21.809], [7.531, 0.467, 21.388], [7.528, 1.721, 19.806], [9.069, 7.401, 13.654], [0.53, 0.466, 21.388], [5.784, 9.82, 21.809], [2.28, 4.57, 21.812], [2.415, 4.446, 16.43], [2.36, 3.142, 18.093], [7.532, 9.501, 19.991], [2.427, 2.421, 13.467], [7.308, 7.459, 17.514], [6.784, 0.531, 14.731], [5.775, 1.764, 21.76], [5.559, 8.384, 14.147], [2.278, 7.012, 21.75], [0.54, 7.444, 17.649], [5.78, 7.015, 21.752], [4.028, 5.719, 21.38], [5.48, 4.754, 15.556], [4.026, 4.246, 19.992], [9.278, 9.818, 21.812], [9.281, 1.762, 21.76], [0.546, 6.421, 14.448], [9.186, 7.886, 18.197], [4.98, 10.204, 14.504], [2.277, 1.76, 21.763], [3.364, 4.266, 13.005], [5.777, 4.574, 21.806], [0.605, 1.68, 17.695], [4.055, 5.545, 16.639], [3.275, 10.288, 13.428], [2.278, 3.129, 20.287], [0.529, 6.971, 19.797], [4.03, 6.972, 19.797], [2.282, 9.817, 21.807], [4.462, 5.882, 14.0], [9.282, 7.013, 21.754], [9.365, 5.248, 14.853], [2.232, 8.306, 18.163], [0.529, 1.719, 19.805], [4.077, 3.166, 15.853], [4.851, 0.405, 16.548], [9.278, 3.132, 20.286], [3.795, 9.365, 17.465], [4.027, 1.72, 19.805], [5.782, 8.383, 20.278], [6.92, 5.504, 16.936], [4.032, 0.467, 21.387], [4.034, 9.499, 19.994], [7.852, 8.656, 16.086], [4.105, 2.0, 17.555], [0.53, 4.246, 19.995], [7.627, 3.568, 17.506], [3.193, 1.226, 12.174], [7.422, 2.307, 12.926], [3.342, 8.982, 15.615], [5.097, 1.068, 12.516], [0.971, 2.761, 15.975], [7.068, 3.133, 15.535], [3.343, 5.376, 11.39], [1.988, 9.328, 14.313], [9.803, 8.15, 11.942]]}, "structure_after_r2SCAN": {"cell_angstrom": [10.5, 10.5, 27.0], "elements": "O O O Si O Si O Si O O O Si Si O Si O Si O O Si O O O Si Si O O O Si Si O Si O Si O Si O Si O Si O O Si O Si O O O O Si O O O O O O O O O O Si O Si O Si O O O O O Si O O O O O Hf O Hf Hf Hf Hf O O O O Hf O O Hf O O Hf O O Hf O O Hf O O O Hf O O O O Hf O Hf Hf O O O Hf O Hf O Hf O Hf O O Hf O O O O O O O O O O Hf Hf O Hf O Hf O O Hf O Sc Ga O O O O O O Ga Sc", "tags": "0001011001011100000101101101110001101010100110110100101011000011010100011111211122112121222222122211211121212212221112121112222121121121221221121111111111", "positions_angstrom": [[5.747, 2.725, 7.532], [1.735, 3.892, 5.563], [0.318, 4.396, 7.709], [6.078, 3.343, 9.027], [6.294, 5.914, 7.392], [7.705, 2.106, 14.364], [5.422, 3.828, 12.856], [0.259, 4.372, 6.082], [9.318, 0.576, 5.301], [10.464, 3.412, 12.55], [5.131, 6.697, 5.296], [8.446, 6.04, 13.701], [0.733, 5.028, 9.123], [0.581, 9.05, 10.202], [8.843, 1.992, 5.961], [10.344, 5.91, 5.679], [7.461, 5.685, 8.494], [9.013, 8.357, 5.941], [1.593, 8.544, 7.665], [6.662, 7.826, 10.58], [6.5, 4.325, 5.341], [5.671, 8.821, 9.718], [10.005, 10.062, 12.26], [5.953, 2.95, 5.942], [1.547, 8.14, 9.225], [1.405, 8.086, 13.232], [3.918, 0.04, 8.528], [2.147, 4.303, 9.339], [9.969, 4.749, 11.819], [4.281, 8.936, 8.893], [9.634, 3.344, 5.472], [9.035, 6.769, 6.143], [1.346, 0.962, 8.334], [3.485, 4.277, 10.195], [5.75, 8.729, 17.83], [6.416, 5.857, 5.762], [8.447, 5.205, 12.291], [2.049, 9.017, 6.183], [6.238, 2.511, 10.431], [10.226, 0.905, 8.364], [7.021, 6.47, 9.786], [4.352, 7.884, 7.634], [3.193, 3.701, 6.291], [0.951, 6.64, 9.264], [5.656, 7.106, 13.409], [0.735, 9.336, 5.325], [3.045, 8.368, 9.798], [9.26, 1.73, 14.677], [9.304, 1.963, 7.53], [6.096, 2.555, 12.071], [8.743, 6.346, 7.716], [9.842, 10.011, 7.638], [10.093, 4.629, 10.203], [4.4, 3.028, 5.378], [8.052, 8.445, 11.022], [3.531, 5.275, 6.772], [4.824, 4.346, 9.3], [3.541, 2.967, 11.155], [7.236, 1.981, 5.626], [2.794, 10.474, 6.29], [9.833, 9.723, 6.038], [7.792, 6.409, 5.188], [0.327, 10.573, 10.978], [1.667, 0.846, 11.306], [3.943, 6.858, 6.398], [9.878, 0.894, 9.933], [7.516, 4.09, 8.811], [6.882, 6.214, 14.155], [2.828, 7.73, 5.585], [3.059, 2.506, 7.413], [2.815, 0.906, 7.643], [5.784, 7.254, 11.84], [0.268, 8.454, 15.579], [0.886, 0.33, 14.491], [1.037, 6.114, 16.516], [10.052, 0.369, 16.96], [0.636, 6.034, 21.156], [0.324, 6.057, 12.276], [0.711, 2.292, 14.004], [9.449, 10.105, 15.277], [2.387, 8.698, 20.051], [7.635, 6.034, 21.156], [9.548, 3.217, 17.891], [2.058, 5.131, 14.308], [7.637, 7.287, 19.572], [2.63, 0.844, 17.521], [9.386, 8.698, 20.054], [5.864, 3.321, 17.871], [7.634, 4.563, 19.768], [5.883, 3.447, 20.058], [0.635, 9.813, 19.768], [9.384, 4.886, 21.583], [7.637, 0.782, 21.162], [7.634, 2.036, 19.58], [9.106, 7.532, 13.572], [0.636, 0.781, 21.162], [5.89, 10.135, 21.584], [2.386, 4.884, 21.586], [2.452, 4.716, 16.276], [2.461, 3.422, 17.903], [7.638, 9.815, 19.765], [2.632, 2.543, 13.456], [7.424, 7.732, 17.33], [7.031, 0.653, 14.614], [5.88, 2.079, 21.535], [5.689, 8.555, 14.082], [2.384, 7.327, 21.524], [0.635, 7.786, 17.427], [5.885, 7.33, 21.526], [4.134, 6.034, 21.154], [5.543, 5.003, 15.554], [4.132, 4.561, 19.766], [9.384, 10.133, 21.586], [9.387, 2.077, 21.535], [0.597, 6.636, 14.322], [9.294, 8.202, 17.996], [5.132, 10.408, 14.317], [2.383, 2.074, 21.537], [3.497, 4.392, 12.957], [5.883, 4.889, 21.58], [0.697, 1.881, 17.487], [4.095, 5.805, 16.573], [3.438, 10.316, 13.163], [2.383, 3.444, 20.061], [0.635, 7.286, 19.571], [4.136, 7.287, 19.571], [2.388, 10.132, 21.582], [4.531, 6.046, 13.946], [9.388, 7.328, 21.528], [9.445, 5.393, 14.774], [2.327, 8.631, 17.945], [0.635, 2.034, 19.579], [4.126, 3.461, 15.645], [4.937, 0.704, 16.314], [9.384, 3.446, 20.06], [3.911, 9.645, 17.26], [4.132, 2.035, 19.579], [5.888, 8.698, 20.052], [7.049, 5.757, 16.83], [4.138, 0.782, 21.162], [4.14, 9.814, 19.768], [8.0, 8.843, 15.868], [4.188, 2.284, 17.342], [0.636, 4.561, 19.769], [7.761, 3.806, 17.315], [3.247, 1.34, 12.099], [7.554, 2.461, 12.789], [3.456, 9.224, 15.432], [5.218, 1.245, 12.553], [1.07, 3.004, 15.824], [7.162, 3.304, 15.384], [3.366, 5.438, 11.321], [2.094, 9.492, 14.103], [9.831, 8.13, 11.803]]}, "run_times": ["melt and quench of 2 cells with the learned potential PET-MAD, 64 runs (154 atoms): 1,962 to 5,348 s each on 4 vCPUs (AMD EPYC, Intel Xeon).", "r²SCAN relaxation, 128 runs (154 atoms): 89 to 797 s each on 16 vCPUs (AMD EPYC, Intel Xeon).", "HSE06 single point, 4 runs (154 atoms): 390 to 873 s each on 16 vCPUs (AMD EPYC, Intel Xeon)."]}